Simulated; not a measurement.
{"formula": "InSb2O4Cl", "space_group": "P4/mmm", "property": "refractive index and optical absorption", "method": {"name": "r²SCAN by independent particles, moved to HSE06's gap, without excitons, local fields, phonons or spin–orbit coupling", "program": "dft", "known_error": "In our tests on 54 crystals with direct gaps over 1.2 eV, it missed the refractive index measured below the gap by 3% on average, while Abbe numbers were about a quarter too high, and absorption near the edge was often only half the measured."}, "notes": ["If p, d or f levels of Sb form a band edge, spin–orbit coupling mixes them, which can shrink the spread between polarisations.", "The onsets share the error of HSE06's gap. In our tests on 31 oxides and halides of Zn, Cd, Ga, In, Ge, Sn or Sb, HSE06's gap was nearly always narrower than the measured one, by 0.55 eV on average.", "The remaining notes are on the crystal's structure and ground state.", "The gap of an oxide of Zn, Cd, In or tetravalent Sn in r²SCAN is often half the real one."], "structure": {"cell": {"a": 3.721, "c": 8.759}, "sites": [["In", "1a", 0, 0, 0], ["Sb", "2h", 0.5, 0.5, 0.2749], ["O", "4i", 0, 0.5, 0.1529], ["Cl", "1b", 0, 0, 0.5]], "relaxed_in": "r²SCAN", "starting_structure": "a calculated one, made by putting other elements into a structure from the Materials Project or the Crystallography Open Database and relaxing it with the learned potential PET-OMat"}, "values": {"refractive_index_at_long_wavelengths": 2.29, "electronic_permittivity": 5.26, "refractive_index_at_589_nm": 2.4, "refractive_index_at_589_nm_by_polarisation": {"across c": 2.43, "along c": 2.34}, "birefringence_at_long_wavelengths": 0.106, "birefringence_at_589_nm": 0.092, "abbe_number": null, "onset_of_direct_absorption_at_1_per_μm_eV": 2.72, "onset_above_band_gap_eV": 0.74, "onset_of_direct_absorption_at_10_per_μm_eV": 4.2, "direct_absorption_at_589_nm_per_μm": 0, "efficiency_of_an_ideal_solar_cell_0.5_μm_thick_by_direct_absorption_percent": 5.3}, "ground_state": {"method": "r²SCAN", "program": "dft", "energy_above_hull_meV_per_atom": 16, "magnetic_order": "none"}, "notes_on_the_results": {"notes": ["Every transition is moved up by 0.53 eV, which makes the least direct gap 2.68 eV, as in HSE06. The band gap in HSE06 is 1.98 eV, and without phonons nothing is absorbed between the two.", "The transition across r²SCAN's least direct gap, at Γ, is allowed: its Kane energy 2|p|²/m is 1.70 eV, as a mean over polarisations (0.00 across c and 5.1 along c).", "Some polarisation reaches 1 per μm at 2.68 eV, and at 3.87 eV all of them do, a spread of 1.20 eV. By axis, it is first reached at 3.87 eV across c and 2.68 eV along c.", "Up to 10 eV, the mean ε₂, smoothed by 0.1 eV, has peaks of 5.1 at 4.6 eV, 10 at 6.5 eV and 4.0 at 9.3 eV.", "The mean index rises by 0.1006 from 656 to 486 nm, for an Abbe number of 13.9, which doesn't count, since the crystal absorbs at or near those wavelengths.", "Sunlight (AM1.5G) offers 15.0 mA/cm² above the band gap of 1.98 eV, of which a film 500 nm thick on a mirror, with no reflection at its front, absorbs 3.5 by direct transitions. With only the radiative loss of a perfect absorber with that gap, a film's efficiency would be 5.3%. With so indirect a gap a real film also absorbs with a phonon's help, as silicon does, and could be far more efficient."]}, "run_times": {"this_property": ["HSE06 single point with band energies (8 atoms, 147 k-points, bands at 3 k-points): 12 s on 16 vCPUs (Intel Xeon).", "r²SCAN single point with independent-particle optics (8 atoms, 128 k-points, 63 bands, k·p interpolation between the k-points): 28 s on 4 vCPUs (Intel Xeon).", "r²SCAN single point with independent-particle optics (8 atoms, 128 k-points, 1 k-point for the optics, 13 empty bands): 8 s on 4 vCPUs (Intel Xeon).", "Together these used 5.6 vCPU-minutes."]}}